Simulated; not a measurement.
{"formula": "NbVCoPt", "space_group": "Pmmm", "property": "plasma frequency and Fermi velocity", "method": {"name": "r²SCAN", "program": "The DFT code and BoltzTraP2 26.3.1", "known_error": "In our tests on 28 metals, its plasma frequencies missed the measured ones by 13% in the median and were mostly too high, most of all in the magnets Fe and FeSn, at 1.7 and 2.6 times the measured."}, "notes": ["BoltzTraP2 interpolated the bands from 482 irreducible k-points. The sums over the Fermi surface are at 300 K, without spin–orbit coupling, averaged over magnetic domains. The plasma frequency is Drude's, unscreened. All electrons are taken to have one mean free path λ, which isn't calculated. Correlations that make electrons heavier are left out.", "These are the figures of the magnetic order that is given, and can change much with that order.", "The remaining notes are on the crystal's structure and ground state.", "r²SCAN puts the magnetic metals Cr, Fe and Co too low in energy beside many of their compounds, so one that has been made can seem unstable, most of all where that element is among its competing phases.", "r²SCAN can give a metal moments that are too large, or that the real one lacks, and can choose the wrong order."], "caution": "The crystal's structure or ground state is in some doubt; see the notes after the results.", "structure": {"cell": {"a": 3.798, "b": 3.835, "c": 3.911}, "sites": [["Nb", "1a", 0, 0, 0], ["V", "1d", 0.5, 0, 0.5], ["Co", "1f", 0.5, 0.5, 0], ["Pt", "1g", 0, 0.5, 0.5]], "relaxed_in": "r²SCAN", "starting_structure": "a calculated one from the Alexandria database"}, "values": {"plasma_frequency_eV": 4.38, "rms_fermi_velocity_1e5_m_per_s": 4.09, "resistivity_times_mean_free_path_1e-16_ohm_m2": 11.6, "lowest_plasma_frequency_eV": 4.17, "highest_plasma_frequency_eV": 4.49, "resistivity_times_mean_free_path_along_best_axis_1e-16_ohm_m2": 10.2, "resistivity_times_mean_free_path_along_worst_axis_1e-16_ohm_m2": 13.2}, "ground_state": {"method": "r²SCAN", "program": "dft", "energy_above_hull_meV_per_atom": 86, "magnetic_order": "antiferromagnetic"}, "notes_on_the_results": {"notes": ["The plasma frequency is 4.49 eV along a, 4.47 along b and 4.17 along c, with a root mean square of 4.38. On their own k-mesh, these sums have 0.63 states per eV and atom at the Fermi level.", "The resistivity times λ is 10.2 × 10⁻¹⁶ Ω m² along a, 11.7 along b and 13.2 along c, with a harmonic mean of 11.6.", "The remaining notes are on the crystal's structure and ground state.", "In its magnetic order, a distortion strains the crystal by up to 0.2%, which is averaged out in the structure that is given."]}, "run_times": {"this_property": ["r²SCAN single point with band energies, 3 runs (8 atoms, 784 k-points, spin-polarised): from 39 s (bands at 320 k-points) to 48 s (bands at 482 k-points) on 16 vCPUs (Intel Xeon), summing to 2.1 min.", "BoltzTraP2, band interpolation and Boltzmann transport, 2 runs (8 atoms, 16 bands): 7 s (190 irreducible k-points) and 9 s (482 irreducible k-points) on 4 vCPUs (AMD EPYC).", "Together these used 35 vCPU-minutes."]}}